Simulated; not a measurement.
{"formula": "Y4MgS7", "space_group": "Cm", "property": "Raman spectrum", "method": {"name": "harmonic modes at Γ, from force constants, Born charges and Raman tensors by perturbation theory in r²SCAN, with Placzek's formula for a powder's areas at 532 nm and 300 K, off resonance", "program": "The DFT code, with our own scripts for the modes, their symmetries and their areas", "known_error": "In our tests on 40 insulators, half of 110 measured Raman lines were met within 1.4%, and nine in ten within 7%; the line of largest area was the one that is measured strongest in 8 of 10 crystals (whose spectra we took from memory), and no efficiency was set against a measured one."}, "notes": ["Strongest means of largest area. Widths aren't calculated, and a narrow line may stand taller.", "Only a few kinds of bond are examined in naming a mode's motion, so it may also stretch others.", "Stability away from Γ wasn't calculated.", "The remaining notes are on the crystal's structure and ground state.", "The gap in r²SCAN is typically 20 to 30% too narrow, by our tests."], "caution": "Some of these results are doubtful; see the notes after them.", "structure": {"cell": {"a": 12.589, "b": 3.804, "c": 11.485, "beta": 105.22}, "sites": [["Y", "2a", 0, 0, 0], ["Y", "2a", 0.1176, 0, 0.4375], ["Y", "2a", 0.307, 0, 0.2018], ["Y", "2a", 0.6929, 0, 0.7961], ["Mg", "2a", 0.89, 0, 0.5844], ["S", "2a", 0.0378, 0, 0.7831], ["S", "2a", 0.2718, 0, 0.6515], ["S", "2a", 0.3394, 0, 0.953], ["S", "2a", 0.5048, 0, 0.516], ["S", "2a", 0.6602, 0, 0.0577], ["S", "2a", 0.7479, 0, 0.366], ["S", "2a", 0.9636, 0, 0.2211]], "relaxed_in": "r²SCAN", "starting_structure": "a calculated one from the Materials Project"}, "values": {"lines_allowed_by_symmetry": 33, "strongest_line_cm-1": 337, "strongest_line_percent_of_area": 10, "strongest_line_efficiency_1e-9_per_cm_per_sr": 88, "total_efficiency_1e-9_per_cm_per_sr": 840, "lines": [{"frequency_cm-1": 32, "symmetry": "A′", "area_percent_of_strongest": null, "kinetic_energy_and_motion": "S 55%, Y 44%"}, {"frequency_cm-1": 63, "symmetry": "A″", "area_percent_of_strongest": 4, "kinetic_energy_and_motion": "Y 68%, S 27%"}, {"frequency_cm-1": 83, "symmetry": "A″", "area_percent_of_strongest": 26, "kinetic_energy_and_motion": "Y 78%, S 22%"}, {"frequency_cm-1": 96, "symmetry": "A′", "area_percent_of_strongest": 60, "kinetic_energy_and_motion": "Y 76%, S 22%"}, {"frequency_cm-1": 99, "symmetry": "A″", "area_percent_of_strongest": 4, "kinetic_energy_and_motion": "Y 87%"}, {"frequency_cm-1": 114, "symmetry": "A′", "area_percent_of_strongest": 50, "kinetic_energy_and_motion": "S 53%, Y 43%"}, {"frequency_cm-1": 122, "symmetry": "A′", "area_percent_of_strongest": 42, "kinetic_energy_and_motion": "Y 74%, S 23%"}, {"frequency_cm-1": 136, "symmetry": "A′", "area_percent_of_strongest": 9, "kinetic_energy_and_motion": "Y 69%, S 31%"}, {"frequency_cm-1": 137, "symmetry": "A″", "area_percent_of_strongest": 15, "kinetic_energy_and_motion": "Mg 47%, S 28%, Y 26%"}, {"frequency_cm-1": 145, "symmetry": "A′", "area_percent_of_strongest": 60, "kinetic_energy_and_motion": "Y 68%, S 29%"}, {"frequency_cm-1": 159, "symmetry": "A′", "area_percent_of_strongest": 6, "kinetic_energy_and_motion": "Y 52%, S 48%; stretches Y–S"}, {"frequency_cm-1": 183, "symmetry": "A′", "area_percent_of_strongest": 4, "kinetic_energy_and_motion": "S 69%, Mg 20%"}, {"frequency_cm-1": 187, "symmetry": "A″", "area_percent_of_strongest": 24, "kinetic_energy_and_motion": "S 64%, Mg 35%; stretches Mg–S"}, {"frequency_cm-1": 192, "symmetry": "A′", "area_percent_of_strongest": 20, "kinetic_energy_and_motion": "Y 60%, S 34%"}, {"frequency_cm-1": 197, "symmetry": "A′", "area_percent_of_strongest": 20, "kinetic_energy_and_motion": "S 87%"}, {"frequency_cm-1": 205, "symmetry": "A″", "area_percent_of_strongest": 6, "kinetic_energy_and_motion": "S 80%, Y 19%; stretches Y–S"}, {"frequency_cm-1": 211, "symmetry": "A″", "area_percent_of_strongest": 8, "kinetic_energy_and_motion": "S 78%, Y 20%; stretches Y–S"}, {"frequency_cm-1": 215, "symmetry": "A″", "area_percent_of_strongest": 59, "kinetic_energy_and_motion": "S 81%, Y 19%; stretches Y–S"}, {"frequency_cm-1": 216, "symmetry": "A′", "area_percent_of_strongest": 11, "kinetic_energy_and_motion": "S 49%, Y 30%, Mg 21%"}, {"frequency_cm-1": 225, "symmetry": "A″", "area_percent_of_strongest": 3, "kinetic_energy_and_motion": "S 85%; stretches Y–S"}, {"frequency_cm-1": 228, "symmetry": "A′", "area_percent_of_strongest": 10, "kinetic_energy_and_motion": "S 55%, Y 23%, Mg 22%"}, {"frequency_cm-1": 246, "symmetry": "A′", "area_percent_of_strongest": 12, "kinetic_energy_and_motion": "S 64%, Y 27%; stretches Y–S"}, {"frequency_cm-1": 249, "symmetry": "A″", "area_percent_of_strongest": 7, "kinetic_energy_and_motion": "S 99%; stretches Y–S"}, {"frequency_cm-1": 253, "symmetry": "A′", "area_percent_of_strongest": 33, "kinetic_energy_and_motion": "Mg 66%, S 18%, Y 16%; stretches Mg–S"}, {"frequency_cm-1": 257, "symmetry": "A′", "area_percent_of_strongest": 51, "kinetic_energy_and_motion": "S 83%, Y 17%; stretches Y–S"}, {"frequency_cm-1": 264, "symmetry": "A″", "area_percent_of_strongest": 23, "kinetic_energy_and_motion": "S 87%"}, {"frequency_cm-1": 272, "symmetry": "A′", "area_percent_of_strongest": 92, "kinetic_energy_and_motion": "S 96%; stretches Y–S"}, {"frequency_cm-1": 282, "symmetry": "A′", "area_percent_of_strongest": 21, "kinetic_energy_and_motion": "S 75%"}, {"frequency_cm-1": 293, "symmetry": "A′", "area_percent_of_strongest": 69, "kinetic_energy_and_motion": "S 89%; stretches Y–S"}, {"frequency_cm-1": 313, "symmetry": "A′", "area_percent_of_strongest": 17, "kinetic_energy_and_motion": "S 90%; stretches Y–S"}, {"frequency_cm-1": 318, "symmetry": "A′", "area_percent_of_strongest": 22, "kinetic_energy_and_motion": "S 88%; stretches Y–S"}, {"frequency_cm-1": 329, "symmetry": "A′", "area_percent_of_strongest": 65, "kinetic_energy_and_motion": "S 81%; stretches Y–S"}, {"frequency_cm-1": 337, "symmetry": "A′", "area_percent_of_strongest": 100, "kinetic_energy_and_motion": "S 88%; stretches Y–S"}], "optical_modes_by_where_symmetry_allows_them": {"Raman and infrared": "22A′ + 11A″"}, "mean_electronic_permittivity": 6.23}, "ground_state": {"method": "r²SCAN", "program": "dft", "energy_above_hull_meV_per_atom": 24, "magnetic_order": "none"}, "notes_on_the_results": {"notes": ["Its lines under 50 cm⁻¹ aren't counted among the strongest, in the shares or in the efficiencies. They lie close to the laser's own line, and their areas go nearly as the inverse square of an unsure frequency. As calculated, and in percent of the strongest line above 50 cm⁻¹, the area is 224 at 32 cm⁻¹.", "The line at 272 cm⁻¹ is 92% as strong as the strongest, so a small error could make them change places.", "In the vibration at 337 cm⁻¹, with the largest move of an atom taken as 0.1 Å, the first-order changes of length include −0.04 to +0.13 Å for Mg–S (2.54 to 2.67 Å long, and changing most at 2.54) and −0.10 to +0.07 Å for Y–S (2.66 to 3.14 Å long, and changing most at 2.66).", "For the three strongest lines above 50 cm⁻¹, the sites with at least 15% of the kinetic energy are: S1 (42%) and S7 (24%) in the A′ line at 337 cm⁻¹; S1 (25%) and S5 (21%) in the A′ line at 272 cm⁻¹; S7 (27%), S1 (21%) and S4 (19%) in the A′ line at 293 cm⁻¹. An element's sites are numbered in the structure's order.", "With a least direct gap of only 1.78 eV in r²SCAN, the Raman strengths are rough, and in our test a gap of 1.2 eV gave ZnO the wrong strongest line. They grow fast as a gap narrows, so any error in the gap shows in them, and a laser of 2.33 eV that is near the real gap, or above it, gives other strengths, by resonance.", "Polar modes are given at their transverse frequencies, with only the Raman area that is scattered within about 15 cm⁻¹ of those. Their longitudinal and oblique waves scatter at other frequencies, up to 363 cm⁻¹, and are left out of the lines, the total and the shares."]}, "run_times": {"this_property": ["r²SCAN DFPT Γ-point phonons, permittivity and Born charges with their ground state (12 atoms, 80 k-points, 240-point k-mesh for the density and further k-points of its own for the field's response): 52 s on 16 vCPUs (AMD EPYC).", "r²SCAN DFPT Γ-point phonons with their ground state (12 atoms, 225 k-points): 1.9 min on 16 vCPUs (Intel Xeon).", "r²SCAN DFPT Raman tensors and χ⁽²⁾ with their ground state (12 atoms, 72 k-points, 192-point k-mesh for the density and further k-points of its own for the field's response): 9.0 min on 16 vCPUs (Intel Xeon).", "Together these used 3.1 vCPU-hours."]}}